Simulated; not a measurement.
{"formula": "Ti8GeSb2", "space_group": "C2/m", "property": "plasma frequency and Fermi velocity", "method": {"name": "r²SCAN", "program": "The DFT code and BoltzTraP2 26.3.1", "known_error": "In our tests on 28 metals, its plasma frequencies missed the measured ones by 13% in the median and were mostly too high, most of all in the magnets Fe and FeSn, at 1.7 and 2.6 times the measured."}, "notes": ["BoltzTraP2 interpolated the bands from 854 irreducible k-points. The sums over the Fermi surface are at 300 K, without spin–orbit coupling. The plasma frequency is Drude's, unscreened. All electrons are taken to have one mean free path λ, which isn't calculated. Correlations that make electrons heavier are left out.", "These are the figures of the magnetic order that is given, and can change much with that order.", "The remaining notes are on the crystal's structure and ground state.", "r²SCAN can give a metal moments that are too large, or that the real one lacks, and can choose the wrong order."], "caution": "The crystal's structure or ground state is in some doubt; see the notes after the results.", "values": {"plasma_frequency_eV": 1.56, "rms_fermi_velocity_1e5_m_per_s": 1.64, "resistivity_times_mean_free_path_1e-16_ohm_m2": 36.0, "lowest_plasma_frequency_eV": 1.42, "highest_plasma_frequency_eV": 1.73, "resistivity_times_mean_free_path_along_best_axis_1e-16_ohm_m2": 27.5, "resistivity_times_mean_free_path_along_worst_axis_1e-16_ohm_m2": 46.8, "spin_polarisation_of_current_percent": -13}, "structure": {"cell": {"a": 15.746, "b": 4.713, "c": 5.187, "beta": 94.72}, "sites": [["Ti", "4i", 0.0862, 0, 0.5433], ["Ti", "4i", 0.1675, 0, 0.0996], ["Ti", "4i", 0.2659, 0, 0.6656], ["Ti", "4i", 0.4581, 0, 0.7456], ["Ge", "2a", 0, 0, 0], ["Sb", "4i", 0.3485, 0, 0.2104]], "relaxed_in": "r²SCAN", "starting_structure": "a calculated one from the Alexandria database"}, "ground_state": {"method": "r²SCAN", "program": "dft", "energy_above_hull_meV_per_atom": 85, "magnetic_order": "ferrimagnetic"}, "notes_on_the_results": {"notes": ["The plasma frequency is 1.73 eV at 13° from c, 1.50 along b and 1.42 at 13° from the normal to the bc plane, with a root mean square of 1.56.", "The resistivity times λ is 27.5 × 10⁻¹⁶ Ω m² at 5° from c, 39.3 along b and 46.8 at 5° from the normal to the bc plane, with a harmonic mean of 36.0.", "The mean plasma frequency is 1.03 eV for the majority spin and 1.17 eV for the minority spin, which add in squares. In these sums the two spins have 0.27 and 0.33 states per eV and atom, with root-mean-square velocities of 1.62 and 1.66 × 10⁵ m/s. With one relaxation time, the current's spin polarisation is 13%, in favour of the minority spin.", "The remaining notes are on the crystal's structure and ground state.", "In its magnetic order, a distortion shifts atoms by up to 0.01 Å, which is averaged out in the structure that is given."]}, "run_times": {"this_property": ["r²SCAN single point with band energies, 5 runs (11 atoms, 480 k-points, spin-polarised): from 57 s (bands at 112 k-points) to 95 s (bands at 320 k-points) on 16 vCPUs (AMD EPYC), summing to 6.5 min.", "BoltzTraP2, band interpolation and Boltzmann transport, 3 runs (11 atoms, 12 bands): from 4 s (112 irreducible k-points) to 7 s (854 irreducible k-points) on 4 vCPUs (Intel Xeon), summing to 16 s.", "Together these used 1.7 vCPU-hours."]}}